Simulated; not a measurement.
{"series": "A free film of a compound in the phase polar orthorhombic (Pca2₁) with (101) faces, 5 layers of cations thick, at its crystal's own lattice, bare", "what_changes": "the compound", "about": "These values are gathered from the members' own records, and the series may have further members that aren't given here. A pair of members is compared in the methods that have both. The methods disagree on it if two put it in opposite orders, each by more than any stated margin, and it's otherwise too close to tell if one is within that margin. Signs are counted likewise. A percentage is null where the mean size is within the margin. Agreement between methods doesn't show that they're right.", "quantities": [{"quantity": "the film's energy over the compound's usual crystal, in meV per cation", "methods_and_checks": ["Single points, in VASP unless another code is named, on r²SCAN+rVV10 structures that the learned potential PET-MAD searched, at 0 K with static nuclei. One-shot HSE06 is HSE06's energy and levels on r²SCAN+rVV10's orbitals, without self-consistency. r²SCAN+rVV10's bare surface energies, as means over Wulff shapes, against 17 measured on oxides, nearly all by calorimetry on powders: 28% off on average (our mark is 25%), and 7 are too large in size; the changes between them are 79% off (mark 50%), and 37 of 49 go the right way. This missed our marks. The measurements disagree too: monoclinic ZrO2 has 3.45 J/m² by its heat of solution (Radha et al., 2009), and 1.93 by that of adsorbing water (Drazin and Castro, 2015). r²SCAN+rVV10's shifts of the outer atoms, against 18 from diffraction on TiO2, Al2O3, MgO and ZnO: 64% off on average (our mark is 40%), and 12 are too large in size; 16 of 18 have the right sign. This missed our marks. A search with twice the effort, from another seed, found a lower form, by over 0.02 J/m², in 0 of 40 bare films that keep their phase. The largest gain was 0.00 J/m², or 0% of their mean surface energy. The records give the forms so found, but a film with no such start may have missed as much."], "members": [{"member": "HfO2", "note": "A film that we count as having left this phase is 0.06 J/m² lower in r²SCAN+rVV10. Its faces have over 11 μC/cm² of uncancelled charge.", "r²SCAN+rVV10": 1062.7, "r²SCAN": 964.8, "PBEsol": 900.5, "LDA": 994.6, "one-shot HSE06": 908.3, "HSE06": 905.7}, {"member": "ZrO2", "note": "A film that we count as having left this phase is 0.06 J/m² lower in r²SCAN+rVV10. Its faces have over 11 μC/cm² of uncancelled charge.", "r²SCAN+rVV10": 968.6, "r²SCAN": 876.7, "PBEsol": 826.6, "LDA": 922.1, "one-shot HSE06": 840.1, "HSE06": 839.3}, {"member": "Hf0.5Zr0.5O2", "note": "A film that we count as having left this phase is 0.05 J/m² lower in r²SCAN+rVV10. Its faces have over 11 μC/cm² of uncancelled charge.", "r²SCAN+rVV10": 1010.1, "r²SCAN": 912.8, "PBEsol": 856.7, "LDA": 947.1, "one-shot HSE06": 859.4, "HSE06": 856.7}], "agreement": {"margin": 3.0, "all methods": {"on_each_member's_sign": {"agree": 3, "disagree": 0}, "on_each_pair's_order": {"agree": 3, "disagree": 0}}, "r²SCAN against r²SCAN+rVV10": {"on_each_member's_sign": {"agree": 3, "disagree": 0}, "on_each_pair's_order": {"agree": 3, "disagree": 0}, "mean_difference": -95.7, "mean_absolute_difference_as_percent_of_the_mean_size": 9.4, "mean_absolute_difference_in_changes_between_members_as_percent_of_their_mean_size": 6.4}, "PBEsol against r²SCAN+rVV10": {"on_each_member's_sign": {"agree": 3, "disagree": 0}, "on_each_pair's_order": {"agree": 3, "disagree": 0}, "mean_difference": -153.0, "mean_absolute_difference_as_percent_of_the_mean_size": 15.0, "mean_absolute_difference_in_changes_between_members_as_percent_of_their_mean_size": 21.5}, "LDA against r²SCAN+rVV10": {"on_each_member's_sign": {"agree": 3, "disagree": 0}, "on_each_pair's_order": {"agree": 3, "disagree": 0}, "mean_difference": -59.2, "mean_absolute_difference_as_percent_of_the_mean_size": 5.8, "mean_absolute_difference_in_changes_between_members_as_percent_of_their_mean_size": 23.0}, "one-shot HSE06 against r²SCAN+rVV10": {"on_each_member's_sign": {"agree": 3, "disagree": 0}, "on_each_pair's_order": {"agree": 3, "disagree": 0}, "mean_difference": -145.0, "mean_absolute_difference_as_percent_of_the_mean_size": 14.3, "mean_absolute_difference_in_changes_between_members_as_percent_of_their_mean_size": 27.5}, "HSE06 against r²SCAN+rVV10": {"on_each_member's_sign": {"agree": 3, "disagree": 0}, "on_each_pair's_order": {"agree": 3, "disagree": 0}, "mean_difference": -147.0, "mean_absolute_difference_as_percent_of_the_mean_size": 14.5, "mean_absolute_difference_in_changes_between_members_as_percent_of_their_mean_size": 29.4}}}, {"quantity": "the film's gap, in eV", "methods_and_checks": ["Single points, in VASP unless another code is named, on r²SCAN+rVV10 structures that the learned potential PET-MAD searched, at 0 K with static nuclei. One-shot HSE06 is HSE06's energy and levels on r²SCAN+rVV10's orbitals, without self-consistency. The crystals' ionisation energies in HSE06, one-shot or self-consistent, against 9 from photoemission on oxides and GaN: 7% off on average (our mark is 10%), and 3 are too large in size; the changes between them are 71% off (mark 50%), and 24 of 27 go the right way. This missed our marks. A search with twice the effort, from another seed, found a lower form, by over 0.02 J/m², in 0 of 40 bare films that keep their phase. The largest gain was 0.00 J/m², or 0% of their mean surface energy. The records give the forms so found, but a film with no such start may have missed as much. One-shot gaps are wider than self-consistent ones by 10% in TiO2, 32% in CeO2, and within 5% of them in our other compounds that had both."], "members": [{"member": "HfO2", "note": "A film that we count as having left this phase is 0.06 J/m² lower in r²SCAN+rVV10. Its faces have over 11 μC/cm² of uncancelled charge.", "r²SCAN+rVV10": 3.45, "one-shot HSE06": 4.42, "HSE06": 4.25}, {"member": "ZrO2", "note": "A film that we count as having left this phase is 0.06 J/m² lower in r²SCAN+rVV10. Its faces have over 11 μC/cm² of uncancelled charge.", "r²SCAN+rVV10": 3.44, "one-shot HSE06": 4.63, "HSE06": 4.48}, {"member": "Hf0.5Zr0.5O2", "note": "A film that we count as having left this phase is 0.05 J/m² lower in r²SCAN+rVV10. Its faces have over 11 μC/cm² of uncancelled charge.", "r²SCAN+rVV10": 3.75, "one-shot HSE06": 4.94, "HSE06": 4.73}], "agreement": {"margin": 0.05, "all methods": {"on_each_member's_sign": {"agree": 3, "disagree": 0}, "on_each_pair's_order": {"agree": 2, "disagree": 0, "too_close_to_tell": 1}}, "one-shot HSE06 against r²SCAN+rVV10": {"on_each_member's_sign": {"agree": 3, "disagree": 0}, "on_each_pair's_order": {"agree": 2, "disagree": 0, "too_close_to_tell": 1}, "mean_difference": 1.12, "mean_absolute_difference_as_percent_of_the_mean_size": 31.5, "mean_absolute_difference_in_changes_between_members_as_percent_of_their_mean_size": 71.0}, "HSE06 against r²SCAN+rVV10": {"on_each_member's_sign": {"agree": 3, "disagree": 0}, "on_each_pair's_order": {"agree": 2, "disagree": 0, "too_close_to_tell": 1}, "mean_difference": 0.94, "mean_absolute_difference_as_percent_of_the_mean_size": 26.5, "mean_absolute_difference_in_changes_between_members_as_percent_of_their_mean_size": 77.4}}}, {"quantity": "the vacuum's level beside the polarisation's negative face, over that beside its positive one, in eV", "methods_and_checks": ["Single points, in VASP unless another code is named, on r²SCAN+rVV10 structures that the learned potential PET-MAD searched, at 0 K with static nuclei. One-shot HSE06 is HSE06's energy and levels on r²SCAN+rVV10's orbitals, without self-consistency. It hasn't been checked against measurements. A search with twice the effort, from another seed, found a lower form, by over 0.02 J/m², in 0 of 40 bare films that keep their phase. The largest gain was 0.00 J/m², or 0% of their mean surface energy. The records give the forms so found, but a film with no such start may have missed as much."], "members": [{"member": "HfO2", "note": "A film that we count as having left this phase is 0.06 J/m² lower in r²SCAN+rVV10. Its faces have over 11 μC/cm² of uncancelled charge.", "r²SCAN+rVV10": 1.63, "r²SCAN": 1.64, "PBEsol": 1.49, "LDA": 1.48}, {"member": "ZrO2", "note": "A film that we count as having left this phase is 0.06 J/m² lower in r²SCAN+rVV10. Its faces have over 11 μC/cm² of uncancelled charge.", "r²SCAN+rVV10": 1.39, "r²SCAN": 1.39, "PBEsol": 1.28, "LDA": 1.29}, {"member": "Hf0.5Zr0.5O2", "note": "A film that we count as having left this phase is 0.05 J/m² lower in r²SCAN+rVV10. Its faces have over 11 μC/cm² of uncancelled charge.", "r²SCAN+rVV10": 1.02, "r²SCAN": 1.03, "PBEsol": 0.95, "LDA": 0.95}], "agreement": {"margin": 0.05, "all methods": {"on_each_member's_sign": {"agree": 3, "disagree": 0}, "on_each_pair's_order": {"agree": 3, "disagree": 0}}, "r²SCAN against r²SCAN+rVV10": {"on_each_member's_sign": {"agree": 3, "disagree": 0}, "on_each_pair's_order": {"agree": 3, "disagree": 0}, "mean_difference": 0.00667, "mean_absolute_difference_as_percent_of_the_mean_size": 0.5, "mean_absolute_difference_in_changes_between_members_as_percent_of_their_mean_size": 1.6}, "PBEsol against r²SCAN+rVV10": {"on_each_member's_sign": {"agree": 3, "disagree": 0}, "on_each_pair's_order": {"agree": 3, "disagree": 0}, "mean_difference": -0.107, "mean_absolute_difference_as_percent_of_the_mean_size": 7.9, "mean_absolute_difference_in_changes_between_members_as_percent_of_their_mean_size": 11.5}, "LDA against r²SCAN+rVV10": {"on_each_member's_sign": {"agree": 3, "disagree": 0}, "on_each_pair's_order": {"agree": 3, "disagree": 0}, "mean_difference": -0.107, "mean_absolute_difference_as_percent_of_the_mean_size": 7.9, "mean_absolute_difference_in_changes_between_members_as_percent_of_their_mean_size": 13.1}}}, {"quantity": "the polar shift in the film's middle, as a percentage of the crystal's", "methods_and_checks": ["Single points, in VASP unless another code is named, on r²SCAN+rVV10 structures that the learned potential PET-MAD searched, at 0 K with static nuclei. One-shot HSE06 is HSE06's energy and levels on r²SCAN+rVV10's orbitals, without self-consistency. It hasn't been checked against measurements. A search with twice the effort, from another seed, found a lower form, by over 0.02 J/m², in 0 of 40 bare films that keep their phase. The largest gain was 0.00 J/m², or 0% of their mean surface energy. The records give the forms so found, but a film with no such start may have missed as much."], "members": [{"member": "HfO2", "note": "A film that we count as having left this phase is 0.06 J/m² lower in r²SCAN+rVV10. Its faces have over 11 μC/cm² of uncancelled charge.", "r²SCAN+rVV10": 69.0}, {"member": "ZrO2", "note": "A film that we count as having left this phase is 0.06 J/m² lower in r²SCAN+rVV10. Its faces have over 11 μC/cm² of uncancelled charge.", "r²SCAN+rVV10": 69.0}, {"member": "Hf0.5Zr0.5O2", "note": "A film that we count as having left this phase is 0.05 J/m² lower in r²SCAN+rVV10. Its faces have over 11 μC/cm² of uncancelled charge.", "r²SCAN+rVV10": 23.0}]}]}